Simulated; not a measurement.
{"formula": "InGa2I3", "space_group": "I4/mmm", "property": "band gap", "method": {"name": "HSE06, without phonons or spin–orbit coupling, but for the values that name the coupling", "program": "dft", "known_error": "In our tests on 31 oxides and halides of Zn, Cd, Ga, In, Ge, Sn or Sb, HSE06's gap was nearly always narrower than the measured one, by 0.55 eV on average."}, "notes": ["The change that spin–orbit coupling makes to the gap is from HSE06 made self-consistent with it.", "Coordinates of k are in the reciprocal axes of the conventional cell."], "values": {"band_gap_eV": 1.43, "gap_type": "direct", "valence_top_at": "zone-boundary point k = (0.5, 0, 0.5)", "conduction_bottom_at": "zone-boundary point k = (0.5, 0, 0.5)", "least_direct_gap_eV": 1.43, "band_gap_with_spin_orbit_eV": 1.39, "least_direct_gap_with_spin_orbit_eV": 1.39}, "structure": {"cell": {"a": 4.7, "c": 19.891}, "sites": [["In", "2a", 0, 0, 0], ["Ga", "4e", 0, 0, 0.3316], ["I", "2b", 0, 0, 0.5], ["I", "4e", 0, 0, 0.1724]], "relaxed_in": "r²SCAN+rVV10", "starting_structure": "a calculated one from the Alexandria database"}, "ground_state": {"method": "r²SCAN+rVV10", "program": "dft", "energy_above_hull_meV_per_atom": 127, "band_gap_eV": 1.1, "band_gap_with_spin_orbit_eV": 1.07, "magnetic_order": "none"}, "run_times": {"this_property": ["HSE06 single point with band energies, 2 runs (6 atoms, bands at 1 k-point): 6 s (25 k-points) and 19 s (64 k-points) on 16 vCPUs (Intel Xeon).", "HSE06+SOC single point with band energies (6 atoms, 25 k-points, bands at 1 k-point): 44 s on 16 vCPUs (Intel Xeon).", "Together these used 18 vCPU-minutes."]}}